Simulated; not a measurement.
{"formula": "LaFeAl3", "space_group": "Pm-3m", "property": "optical response and colour of a metal", "method": {"name": "r²SCAN", "program": "dft", "known_error": "In our tests on 21 metals, its reflectance near 633 nm missed the measured one by 4 percentage points in the median, but by 19 to 28 in copper, TiN and AuAl₂, and in an earlier test by 38 in VN."}, "notes": ["The spectrum is that of independent particles, without local fields or spin–orbit coupling. The free electrons' damping isn't calculated, but taken as 0.1 eV. The transitions between bands are smeared by 0.1 eV, and their lifetimes, which would smooth peaks and dips, are left out.", "A reflectance is a flat surface's at normal incidence, and the colour is that of its mirror reflection in daylight. They and ε are means over polarisations. The film is free-standing and has that mean ε, and the sunlight is AM1.5G. The sphere is far smaller than the wavelength, and a value for a range is a mean over photon energy. The dip is the lowest clear local minimum from 390 to 750 nm, and its place is only rough.", "The lowest plasmon is taken as the first energy at which ε₁ rises through zero with an ε₂ under 2, or under 5 if that zero is sharp. The strongest peak of energy loss can lie far higher. Over 8 eV ε₁ often grazes zero, so the plasmon can be many eV wide, and another zero could have counted. Its energy hasn't been tested against measurement.", "The remaining notes are on the crystal's structure and ground state.", "r²SCAN puts the magnetic metals Cr, Fe and Co too low in energy beside many of their compounds, so one that has been made can seem unstable, most of all where that element is among its competing phases.", "r²SCAN can give a metal moments that are too large, or that the real one lacks, and can choose the wrong order."], "caution": "Some of these results are doubtful; see the notes after them.", "structure": {"cell": {"a": 4.584}, "sites": [["La", "1a", 0, 0, 0], ["Fe", "1b", 0.5, 0.5, 0.5], ["Al", "3c", 0, 0.5, 0.5]], "relaxed_in": "r²SCAN", "starting_structure": "a calculated one from the Alexandria database"}, "values": {"unscreened_plasma_energy_of_free_electrons_eV": 2.07, "polarisation_of_plasmon_and_onset": "in the direction in which the crystal conducts best", "lowest_plasmon_eV": 14.05, "interband_onset_eV": null, "reflectance_percent": {"450 nm": 46, "550 nm": 48, "633 nm": 46, "650 nm": 46}, "permittivity_at_633_nm": {"ε1": 9.5, "ε2": 17}, "dip_in_reflectance": {"wavelength_nm": 420, "reflectance_percent": 43}, "interband_ε2": {"0.5 eV": 20, "0.75 eV": 29, "1 eV": 19, "1.25 eV": 17, "1.5 eV": 23, "2 eV": 17, "3 eV": 15, "5 eV": 6.0}, "colour_CIELAB": {"L*": 74, "a*": -3, "b*": 2, "C*": 4}, "sunlight_absorbed_by_an_opaque_piece_percent": 51, "daylight_through_a_10_nm_film_percent": 24, "width_of_hyperbolic_range_eV": null, "absorption_of_a_small_sphere_in_water_um2_per_um3": {"400 to 700 nm": 11, "700 to 1350 nm": 4.4}, "mean_interband_ε2_from_800_to_2500_nm": 22}, "ground_state": {"method": "r²SCAN", "program": "dft", "energy_above_hull_meV_per_atom": 89, "magnetic_order": "antiferromagnetic"}, "notes_on_the_results": {"notes": ["The free electrons' plasma energy is 2.07 eV (2.3 along a, 2.3 along b and 1.6 along c). The plasmon is given for light polarised in the direction in which the crystal conducts best. That polarisation's ε₁ first rises through zero at 0.36 eV, but with an ε₂ of 25 that is too damped to count as a plasmon. The lowest zero that is sharp, or has little loss, is the plasmon at 14.05 eV.", "Up to 8 eV, the mean ε₂ of the transitions between bands has local peaks of 29 at 0.8 eV, 25 at 1.4 eV, 22 at 3.4 eV and 9.8 at 5.8 eV. For light polarised in the direction in which the crystal conducts best, the ε₂ of the transitions between bands is already over 1 at 0.3 eV, the lowest energy that is looked at, so no onset is given. A clear window, in which it stays under 1 just above the plasmon, is looked for only where the plasmon lies under 5 eV.", "At 633 nm, depending on the polarisation, the reflectance runs from 44 to 49%, a contrast of 5 points.", "Between 0.5 and 5 eV, a small sphere of it in water absorbs with its most prominent peak at 4.98 eV, where its cross-section for each volume is 86 μm² per μm³ and ε is −2.5 + 5.7i. The sphere's plasmon needs ε₁ near −3.5 and a small ε₂.", "From 5.32 eV to 5.57 eV, ε₁ is negative for one polarisation and positive for another, and that is the widest of several such stretches. But to count as hyperbolic it has to be larger in size than ε₂ in both, and no such range is 0.05 eV wide. Within that stretch it comes nearest at 5.48 eV, where ε is −0.40 + 7.7i along c and 0.83 + 7.7i along b.", "These are the figures of the magnetic order that is given, and can change much with that order. The plasma energy and colour can be far off if the moments are false. Its magnetic order, with its orbitals, has less symmetry than the structure, and so adds to any difference between polarisations. Domains, or warmth, would average that part out. r²SCAN misplaces the f levels of La, so the transitions from or to them are unreliable.", "The order of its spins splits polarisations that the structure makes alike, so its contrast between polarisations and any hyperbolic range may owe something to that order, and aren't given as values."]}, "run_times": {"this_property": ["r²SCAN single point with independent-particle optics (10 atoms, 486 k-points, 127 bands, k·p interpolation between the k-points, spin-polarised): 55 s on 16 vCPUs (AMD EPYC)."]}}